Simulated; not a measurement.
{"reaction": "In(NH2)(NMe2)2 → In(NMe2)2 + NH2", "what": "Loss of NH2 from amidobis(dimethylamido)indium as a radical, in the gas", "ligands": {"NH2": "amido", "NMe2": "dimethylamido"}, "about": "Each species is calculated as one uncharged molecule in vacuum, in its lowest form found, whatever its form in a real solid, liquid or vapour. Molecules are chosen to fill series, and some have never been made.", "series": ["Loss of NH2 from M(NH2)(NMe2)2 as a radical, in the gas", "Loss of X from In(NMe2)2X as a radical, in the gas", "Loss of NH2 from In(NH2)Z2 as a radical, in the gas", "Loss of NH2 from In(NH2)ₙ(NMe2)₃₋ₙ as a radical, in the gas"], "method": {"program": "The DFT code, in Gaussian basis sets, with all electrons and scalar relativity (X2C).", "structures": "Shapes, conformers and spins were searched with the learned potential OrbMol-v2. The lowest few of each spin were then relaxed in PBE0-D3(BJ), which also gave the harmonic vibrations. That used x2c-TZVPPall on C and H, and the energies' basis on other atoms.", "energies": "Single points on those structures, each with a search for lower electronic states, in x2c-TZVPPall (quadruple zeta from K on) with added diffuse functions, and with no counterpoise correction. Open shells are unrestricted, and so is a singlet where that lowers it. Each species has the spin that is lowest in ωB97M-V, which is the main method. ωB97M(2) is a double hybrid.", "CCSD(T)": "On restricted Hartree–Fock orbitals, in x2c-TZVPPall, plus MP2's change on going to x2c-QZVPPall with added diffuse functions. Hf to Hg instead have cc-pwCVTZ-PP and cc-pwCVQZ-PP, with core potentials. The valence is correlated, with any shells just under it, and the rest is frozen. It isn't extrapolated to a complete basis.", "thermal_terms": "An ideal gas at 1 bar, of rigid rotors with PBE0-D3(BJ)'s unscaled harmonic vibrations. The entropy of modes under about 100 cm⁻¹ is damped by Grimme's formula. Only one conformer counts, so entropies and free energies of floppy molecules are rough. All the methods share these terms, and the spin–orbit shift.", "charges_and_bond_orders": "Intrinsic charges and spin populations come from the DFT code's own form of intrinsic atomic orbitals, and bond orders are Wiberg–Mayer indices in similar orbitals.", "spin_orbit_coupling": "Its shift is that of self-consistent two-component PBE0, in a triple-zeta basis with spin–orbit core potentials on heavy atoms. A light degenerate radical has its first-order lowering instead, and a free F, Cl or Br atom has its hydride's shift plus that lowering (an atom's from the DFT code's built-in PBE atom)."}, "check_against_measurements": "This reaction counts as unchecked, as the check had too few cases like it. On 36 measured main-group bond enthalpies (nearly all to H, halogens or alkyls, and none of them to Ga or In), ωB97M-V is off by a mean of 10 kJ/mol (3.1%), and passes the marks that were set beforehand.", "check_of_the_search": "Of 139 random reactions that were searched again, with 2.5 times the effort and other random starts, 0 of 263 species and 2 of 32 saddles came out over 4 kJ/mol lower. The largest fall in a barrier was 41 kJ/mol (13%). The reaction enthalpies moved by a mean of 0.1 kJ/mol (0.04%). That leaves out 1 whose repeat hadn't ended.", "doubts": ["Some of these results are doubtful; see the notes after them."], "products_less_reactants": {"enthalpy_at_298_K_kJ_per_mol": {"ωB97M-V": 298.2, "PBE0-D3(BJ)": 273.3, "r²SCAN-D4": 249.0, "ωB97M(2)": 299.5, "CCSD(T)": 291.4}, "agreement": "The 5 values agree on its sign. They span 51 kJ/mol, or 17% of ωB97M-V's.", "its_parts_kJ_per_mol": {"ωB97M-V electronic energy": 313.0, "spin–orbit shift": 0.1, "PBE0-D3(BJ) zero-point energy": -17.5, "heating to 298 K": 2.5}, "PBE0-D3(BJ)_entropy_at_298_K_J_per_mol_K": 138, "ωB97M-V_Gibbs_energy_at_1_bar_kJ_per_mol": {"298 K": 257, "500 K": 227, "700 K": 197}, "D3(BJ)_dispersion's_part_of_PBE0's_value_kJ_per_mol": 5.0}, "the_broken_bond_in_PBE0-D3(BJ)": {"ligand": "NH2", "distances_Å": {"In–N": 2.032}, "bond_order": 0.91, "relaxed_force_constant_N_per_m": 236, "ligand's_intrinsic_charge_e": -0.38, "ligand's_Bader_charge_e": -0.53, "electronic_energy_to_part_the_unrelaxed_fragments_kJ_per_mol": 307, "their_relaxation_afterwards_kJ_per_mol": {"the rest": -18, "the ligand": -2}}, "ceilings_on_the_rate": {"method": "A rough ceiling, as no path was searched: the equilibrium constant, times the rate at which the two products would rejoin if every collision of hard spheres 5 Å across did so, and at most kT/h. A barrier to rejoining, a change of spin or the need to line up makes the real rate lower, perhaps by powers of ten. It's the forward rate alone, in the high-pressure limit, so a small molecule at a reactor's pressure can be far slower, and a surface far faster. The rates aren't checked against measurements, and an error of 10 kJ/mol changes one 8-fold at 300 °C. The methods share their entropies, whose error can be tenfold too, and isn't in the spread.", "200 °C": {"log10_of_the_rate_per_s": {"ωB97M-V": -15.5, "PBE0-D3(BJ)": -12.7, "r²SCAN-D4": -10.1, "ωB97M(2)": -15.6, "CCSD(T)": -14.7}, "spread_across_methods_in_powers_of_ten": 5.6, "in_ωB97M-V": {"set_by": "the products' parting", "ΔH_kJ_per_mol": 297, "log10_of_the_prefactor_of_exp(−ΔH/RT)_per_s": 17.3}}, "300 °C": {"log10_of_the_rate_per_s": {"ωB97M-V": -9.7, "PBE0-D3(BJ)": -7.4, "r²SCAN-D4": -5.2, "ωB97M(2)": -9.8, "CCSD(T)": -9.1}, "spread_across_methods_in_powers_of_ten": 4.6, "in_ωB97M-V": {"set_by": "the products' parting", "ΔH_kJ_per_mol": 296, "log10_of_the_prefactor_of_exp(−ΔH/RT)_per_s": 17.3}}, "400 °C": {"log10_of_the_rate_per_s": {"ωB97M-V": -5.7, "PBE0-D3(BJ)": -3.7, "r²SCAN-D4": -1.8, "ωB97M(2)": -5.8, "CCSD(T)": -5.1}, "spread_across_methods_in_powers_of_ten": 3.9, "in_ωB97M-V": {"set_by": "the products' parting", "ΔH_kJ_per_mol": 295, "log10_of_the_prefactor_of_exp(−ΔH/RT)_per_s": 17.3}}}, "species": [{"species": "In(NH2)(NMe2)2", "name": "amidobis(dimethylamido)indium", "formula": "C4H14InN3", "spin": "singlet", "starts_relaxed": {"by the learned potential": 32, "by DFT, until clearly higher": 1}, "in_PBE0-D3(BJ)": {"bonds_to_the_centre": [{"ligand": "NH2", "count": 1, "distances_Å": {"In–N": 2.032}, "bond_order": 0.91, "relaxed_force_constant_N_per_m": 236, "ligand's_intrinsic_charge_e": -0.38}, {"ligand": "NMe2", "count": 2, "distances_Å": {"In–N": 2.014}, "bond_order": 0.88, "relaxed_force_constant_N_per_m": 293, "ligand's_intrinsic_charge_e": -0.35}], "angles_degrees": {"N–In–N": [117, 119, 123]}, "centre's_charge_e": {"intrinsic": 1.08, "Bader": 1.61}, "dipole_moment_D": 1.04, "highest_filled_level_eV": -5.63, "orbital_gap_eV": 4.74, "zero_point_energy_kJ_per_mol": 490.7, "entropy_at_298_K_J_per_mol_K": 496, "strongest_harmonic_infrared_bands_[cm⁻¹,km/mol]": [[450, 126], [1006, 193], [1245, 146], [2954, 581], [2979, 245]], "atoms_Å": "In 0.000 0.000 0.000; N -0.535 1.458 -1.310; H 0.140 1.669 -2.032; H -1.433 1.337 -1.756; C -2.794 -0.266 1.133; N -1.453 -0.785 1.152; C -1.309 -1.914 2.028; H -2.876 0.598 0.470; H -3.523 -1.018 0.793; H -3.117 0.062 2.134; H -2.008 -2.724 1.764; H -1.511 -1.650 3.078; H -0.303 -2.331 1.981; C 2.950 -0.045 -0.702; N 1.951 -0.427 0.258; C 2.488 -1.223 1.327; H 2.521 0.559 -1.504; H 3.751 0.550 -0.236; H 3.432 -0.917 -1.171; H 1.729 -1.449 2.077; H 2.903 -2.180 0.972; H 3.304 -0.695 1.844"}}, {"species": "In(NMe2)2", "name": "bis(dimethylamido)indium", "formula": "C4H12InN2", "spin": "doublet", "⟨S²⟩_in_ωB97M-V": 0.765, "starts_relaxed": {"by the learned potential": 32, "by DFT, until clearly higher": 1}, "in_PBE0-D3(BJ)": {"bonds_to_the_centre": [{"ligand": "NMe2", "count": 2, "distances_Å": {"In–N": 2.11}, "bond_order": 0.89, "relaxed_force_constant_N_per_m": 100, "ligand's_intrinsic_charge_e": -0.27}], "angles_degrees": {"N–In–N": [103]}, "centre's_charge_e": {"intrinsic": 0.55, "Bader": 0.89}, "centre's_intrinsic_spin_population": 0.42, "dipole_moment_D": 0.01, "highest_filled_level_eV": -5.43, "orbital_gap_eV": 2.42, "zero_point_energy_kJ_per_mol": 422.8, "entropy_at_298_K_J_per_mol_K": 440, "strongest_harmonic_infrared_bands_[cm⁻¹,km/mol]": [[967, 51], [1119, 113], [1444, 134], [2954, 794], [2990, 161]], "atoms_Å": "In 0.000 0.000 0.000; C 2.932 1.021 -0.146; N 1.710 1.076 0.610; C 1.530 2.359 1.241; H 3.005 1.802 -0.919; H 3.795 1.158 0.523; H 3.045 0.052 -0.637; H 0.587 2.391 1.792; H 1.542 3.202 0.532; H 2.345 2.541 1.958; C -0.682 -0.234 2.989; N -1.245 0.083 1.700; C -2.635 -0.278 1.624; H -1.192 0.344 3.774; H -0.785 -1.295 3.263; H 0.379 0.024 3.021; H -3.215 0.298 2.361; H -2.824 -1.342 1.836; H -3.043 -0.056 0.636"}}, {"species": "NH2", "name": "aminyl radical", "formula": "H2N", "smiles": "[NH2]", "spin": "doublet", "⟨S²⟩_in_ωB97M-V": 0.753}], "notes_on_the_results": {"doubts": ["The DFT code warned of In(NMe2)2 in CCSD(T) (large singles), so that method's value is less sure."]}, "run_times": ["search over shapes, conformers and spins, with the learned potential OrbMol-v2, 3 runs (3 to 22 atoms): 13 to 174 s each on 4 vCPUs (AMD EPYC).", "PBE0-D3(BJ) relaxations and vibrations, in the DFT code, 2 runs (19 to 22 atoms): 221 to 349 s each on 8 vCPUs (AMD EPYC).", "single points in four functionals, with PBE0's charges and bond orders, in the DFT code, 2 runs (19 to 22 atoms): 111 to 165 s each on 8 vCPUs (AMD EPYC).", "PBE0-D3(BJ) relaxations and vibrations, in the DFT code (3 atoms): 11 s on 4 vCPUs (AMD EPYC).", "single points in four functionals, with PBE0's charges and bond orders, in the DFT code (3 atoms): 13 s on 4 vCPUs (AMD EPYC).", "PBE0 single points without and with spin–orbit coupling, in the DFT code, 2 runs (19 to 22 atoms): 16 to 69 s each on 8 vCPUs (AMD EPYC).", "CCSD(T) in a triple-zeta basis, and MP2 in a quadruple-zeta one, in the DFT code, 2 runs (19 to 22 atoms): 384 to 1,961 s each on 32 vCPUs (AMD EPYC).", "CCSD(T) in a triple-zeta basis, and MP2 in a quadruple-zeta one, in the DFT code, in which at least one calculation stopped for want of memory (19 atoms): 329 s on 16 vCPUs (AMD EPYC).", "PBE0 single points without and with spin–orbit coupling, in the DFT code (3 atoms): 6 s on 4 vCPUs (AMD EPYC).", "CCSD(T) in a triple-zeta basis, and MP2 in a quadruple-zeta one, in the DFT code (3 atoms): 6 s on 4 vCPUs (AMD EPYC).", "PBE0-D3(BJ) single points of the two unrelaxed fragments, in the DFT code (19 atoms): 13 s on 8 vCPUs (AMD EPYC)."]}